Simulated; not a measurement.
{"formula": "YCoSi", "space_group": "I4/mmm", "property": "altermagnetism and spin splitting", "method": {"name": "r²SCAN", "program": "dft", "known_error": "Its classing of a given order agreed with a second analysis for all 137 antiferromagnets in our tests, so it is as sure as the calculated order and structure."}, "notes": ["The remaining notes are on the crystal's structure and ground state.", "r²SCAN puts the magnetic metals Cr, Fe and Co too low in energy beside many of their compounds, so one that has been made can seem unstable, most of all where that element is among its competing phases.", "r²SCAN can give a metal moments that are too large, or that the real one lacks, and can choose the wrong order."], "caution": "The crystal's structure or ground state is in some doubt; see the notes after the results.", "values": {"is_altermagnet": false, "largest_spin_moment_within_a_sphere_μB": 0.9, "best_other_order_less_best_altermagnet_meV_per_magnetic_atom": -117}, "structure": {"cell": {"a": 4.041, "c": 13.101}, "sites": [["Y", "4e", 0, 0, 0.1509], ["Co", "4c", 0, 0.5, 0], ["Si", "4e", 0, 0, 0.4029]], "relaxed_in": "r²SCAN", "starting_structure": "a calculated one from the Alexandria database"}, "ground_state": {"method": "r²SCAN", "program": "dft", "energy_above_hull_meV_per_atom": 43, "magnetic_order": "antiferromagnetic", "kind_of_order_is_decided_in_this_method": false}, "notes_on_the_results": {"notes": ["In the calculated order, spins are parallel out to 6.39 Å, and opposed in half of the Co–Co pairs at 6.55 Å and in half at 7.15 Å. The real crystal's pattern can be another.", "It isn't an altermagnet, since a translation takes one spin's atoms to the other's, which makes the two spins' bands the same at every k-point. Of the orders that were searched, the best altermagnet lies 117 meV per Co higher. That compares the best order of each sort on the structure and k-points of the search's rougher runs, and so leaves out what each gains by relaxing.", "The remaining notes are on the crystal's structure and ground state.", "The crystal lies 43 meV per atom above another structure of this formula, one built by analogy with a form of TbCoSi, in space group P4/nmm.", "The magnetic order is undecided, since the lowest states are too close to rank with confidence."]}}